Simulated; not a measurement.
{"formula": "CdSnAs2", "space_group": "I-42d", "property": "dilute substitutional solute", "of": {"solute": "Ba"}, "method": {"name": "r²SCAN+rVV10 supercell, relaxed in a fixed cell and corrected for its strain", "program": "dft", "known_error": "In pure non-magnetic metals, plain r²SCAN missed 22 measured heats of solution by 0.13 eV on average and up to 0.5, 32 changes of volume by 0.6 Å³ and up to 3.8, with transition metals' the worst, and 18 bindings with a vacancy by 0.07 eV and up to 0.2, and all three heats at saturation were 0.3 to 0.7 eV too high; no compound was checked."}, "notes": ["One atom of Ba took the place of one of Cd or Sn or As in a supercell of 48 atoms that repeats every 11.4 Å, and the atoms were relaxed in the fixed cell. Each of three unlike sites was calculated.", "The values leave out spin–orbit coupling."], "caution": "Some of these results are doubtful; see the notes after them.", "structure": {"cell": {"a": 6.116, "c": 11.964}, "sites": [["Cd", "4a", 0, 0, 0], ["Sn", "4b", 0, 0, 0.5], ["As", "8d", 0.2541, 0.25, 0.125]], "relaxed_in": "r²SCAN+rVV10", "starting_structure": "a calculated one from the Materials Project"}, "values": {"heat_of_solution_from_its_element_eV": null, "heat_of_solution_at_saturation_eV": null, "change_of_volume_Å3_per_solute_atom": null}, "ground_state": {"method": "r²SCAN+rVV10", "program": "dft", "energy_above_hull_meV_per_atom": 0, "magnetic_order": "none"}, "notes_on_the_results": {"notes": ["With the Ba on Sn, a check fails. Of the 27 atoms over 5.1 Å away, it moves 1 by more than the 0.5 Å that is allowed. The largest such move is As's 0.56 Å, so the supercell may be too small for it, or the crystal unstable. So the numbers below are only as calculated, and none counts as a value.", "Its heat of solution on Cd is −1.25 eV, counted from bcc Ba (space group Im-3m), so dissolving it gives off heat. That is for the growth of the host that favours the solute most, with a chemical potential, counted from the element at 0 K, of −0.52 eV for Cd, in equilibrium with solid SnAs from the Materials Project and solid SnAs₃ (structure by analogy). The heat would be −0.47 eV on Sn and −0.11 eV on As, in the growth that favours each. So those differences needn't be site preferences. The Ba prefers the site of Cd to that of Sn by 0.97 eV where the host is grown poorest in Cd, the site of Cd to that of Sn by 0.67 eV where it is poorest in Sn, and the site of Cd to that of Sn by 0.62 eV where it is poorest in As. At saturation the heat on Cd is 1.74 eV, with chemical potentials, counted from the elements at 0 K, of −2.94 eV for Ba and −0.46 eV for Cd, in equilibrium with solid BaAs₃ from the Materials Project, solid BaCd₂As₂ from the Materials Project and solid BaSn₂As₂ (structure by analogy). That heat depends on how stable solid BaSn₂As₂ really is, for which only a predicted structure was used. The higher the heat at saturation, the less dissolves.", "With the Ba on Cd, relaxing moves the nearest atoms: 4 As by between 0.02 Å inwards and 1.37 Å outwards. The Ba ends 0.90 Å off the site, and as nearest neighbours has 4 As at 3.05 to 3.17 Å. By the cell's stress and the host's bulk modulus, each atom of Ba would swell the crystal by 19.2 Å³, or 69% of a mean atom's volume. For the fixed cell's strain, 0.03 eV has been taken off its energy there. For a large misfit, larger cells changed the heats by up to 0.2 eV in our three tests, and may change them by more. This state has no moments, and no run started with one on the solute.", "With the Ba on As, a check fails. It seems to shift the Fermi level of so small a supercell, which can make its energy far too high. That bears only on a much dearer site's figure.", "No site between the atoms was calculated. Each cell was relaxed again after the Ba had been pushed 0.3 Å off its place, so that no symmetry could hold it. That gained no more than 0.02 eV. A lower form may still have been missed. Zero-point motion and the entropy of vibrations are left out.", "Only the neutral solute was calculated. The host's bands only touch or overlap slightly, so the real crystal may have a gap, and a charged solute may then cost less.", "The remaining notes are on the crystal's structure and ground state.", "The ground state's bands, in r²SCAN+rVV10, touch or overlap only slightly, and that functional can close a real gap."]}, "run_times": {"this_property": ["Choice of a supercell: 3 s on 16 vCPUs (AMD EPYC).", "r²SCAN+rVV10 single point (8 atoms, 720 k-points): 41 s on 16 vCPUs (AMD EPYC).", "r²SCAN+rVV10 single point, 5 runs: from 35 s (8 atoms, 720 k-points) to 5.2 min (48 atoms, 120 k-points) on 16 vCPUs (AMD EPYC), summing to 16 min.", "r²SCAN+rVV10 relaxation in a fixed cell, 9 runs (48 atoms, 12 k-points): from 46 s (4 steps) to 2.4 min (15 steps) on 16 vCPUs (AMD EPYC), summing to 12 min.", "Together these used 7.8 vCPU-hours.", "Its runs, timed or not, include those on the perfect crystal, but not any shared ones behind its elements' energies and its competing phases."]}}